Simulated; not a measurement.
{"formula": "La2Se2S", "space_group": "Cmc2_1", "property": "orbital make-up of the electronic states", "method": {"name": "r²SCAN+rVV10, with Löwdin's projections of the states", "program": "our DFT code", "known_error": "In our tests on 61 crystals, our DFT code and VASP agreed within 0.05 eV on a centre and 1 point on a share nine times in ten, but another choice of orbitals often changes a share by 10 to 60% of itself, and typically moves a centre by 0.1 eV, or by 0.3 for an early metal's d and 0.7 for a metal's p."}, "notes": ["Our DFT code projects the states on free atoms' orbitals, made orthogonal by Löwdin's method, and our own script averages over energy, so counts and shares are approximate.", "A shell's centre is the mean energy of the middle 80% of its filled states, over all its element's atoms, and its marks are the means around their 10% and 90% points. Its count includes its share of the bonds, so a formally empty shell has one too.", "Energies are from the valence-band top, and states are counted down to −12 eV, or −17 for La 5d, Se 4p and S 3p. A shell may have gaps between its marks, so its centre is a mean and needn't be a level. Weight in a distant band can pull a mark far out, and the centre too.", "The shares of the highest filled and the lowest empty state are means over any states that are degenerate with them. Those within 0.3 eV can differ, since a flatter band nearby can outweigh that state.", "The rest of the states lies in shells that aren't named, such as most elements' outer s, or in no orbital, as between the atoms. Most metals' empty p shells aren't projected on, so their neighbours' counts and shares take in part of that weight.", "The d shell of La is wide enough to take in part of the neighbours' states, so its weight in the filled states can be too high.", "The f shell of La is empty in the free atom, so its count is mixed in from other states, and its weight in the filled states depends much on the projection.", "r²SCAN puts the empty f levels of La too low, so their share of the lowest empty states can be too high.", "These states are calculated without spin–orbit coupling, which would split Se 4p.", "The remaining notes are on the crystal's structure and ground state.", "The gap in r²SCAN+rVV10 is typically 20 to 30% too narrow, by our tests."], "structure": {"cell": {"a": 4.279, "b": 17.675, "c": 7.38}, "sites": [["La", "4a", 0, 0.0532, 0], ["La", "4a", 0, 0.3154, 0.029], ["Se", "4a", 0, 0.3082, 0.4695], ["Se", "4a", 0, 0.4671, 0.2047], ["S", "4a", 0, 0.1095, 0.3643]], "relaxed_in": "r²SCAN+rVV10", "starting_structure": "a calculated one from the Alexandria database"}, "values": {"filled_shells": {"La 5d": {"electrons_per_atom": 1.8, "centre_eV": null, "lower_mark_eV": null, "upper_mark_eV": -1.1}, "La 4f": {"electrons_per_atom": 0.2, "centre_eV": -1.53, "lower_mark_eV": -4.1, "upper_mark_eV": -0.6}, "Se 4p": {"electrons_per_atom": 4.7, "centre_eV": -2.03, "lower_mark_eV": -3.4, "upper_mark_eV": -0.8}, "S 3p": {"electrons_per_atom": 4.7, "centre_eV": -2.07, "lower_mark_eV": -3.4, "upper_mark_eV": -0.8}}, "shares_within_0.3_eV_of_the_valence_band_top_percent": {"Se 4p": 59, "S 3p": 27, "La 4f": 6, "La 5d": 5, "the rest": 4}, "shares_within_0.3_eV_of_the_conduction_band_bottom_percent": {"La 5d": 78, "La 4f": 9, "Se 4p": 4, "S 3p": 1, "the rest": 8}, "shares_of_the_highest_filled_state_percent": {"Se 4p": 59, "S 3p": 28, "La 4f": 6, "La 5d": 3, "the rest": 3}, "shares_of_the_lowest_empty_state_percent": {"La 5d": 83, "La 4f": 6, "Se 4p": 3, "the rest": 8}}, "ground_state": {"method": "r²SCAN+rVV10", "program": "our DFT code", "energy_above_hull_meV_per_atom": 80, "magnetic_order": "none"}, "notes_on_the_results": {"notes": ["Part of La 5d lies far down, among the s bands, which pull its lower mark down to −11.3 eV, and can pull its centre too, which comes out at −3.22 eV, so neither is given as a value."]}, "run_times": {"this_property": ["Our DFT code, r²SCAN+rVV10 single point with density of states (10 atoms, 144 k-points, 1,352-point k-mesh for the density of states): 69 s on 16 vCPUs (AMD EPYC)."]}}